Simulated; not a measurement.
{"formula": "GdZnAsO", "space_group": "P4/nmm", "property": "band gap", "method": {"name": "HSE06, without phonons or spin–orbit coupling", "program": "dft", "known_error": "In our tests on 150 semiconductors to which it gave 1 to 4 eV, HSE06 missed the measured gap by 0.3 eV on average, and was up to about 1 eV too narrow in ionic ones."}, "notes": ["HSE06 with spin–orbit coupling isn't set up here for magnets.", "The remaining notes are on the crystal's structure and ground state.", "r²SCAN can choose the wrong magnetic order, or give one to a crystal that really has none."], "values": {"band_gap_eV": 1.78, "gap_type": "direct", "valence_top_at": "Γ", "conduction_bottom_at": "Γ", "least_direct_gap_eV": 1.78, "band_gap_with_spin_orbit_eV": null}, "structure": {"origin_choice": 2, "cell": {"a": 3.967, "c": 8.923}, "sites": [["Gd", "2c", 0.25, 0.25, 0.3738], ["Zn", "2a", 0.75, 0.25, 0], ["As", "2c", 0.25, 0.25, 0.822], ["O", "2b", 0.75, 0.25, 0.5]], "relaxed_in": "r²SCAN", "starting_structure": "a calculated one from the Materials Project"}, "ground_state": {"method": "r²SCAN", "program": "dft", "energy_above_hull_meV_per_atom": 0, "band_gap_eV": 1.36, "magnetic_order": "antiferromagnetic"}, "run_times": {"this_property": ["HSE06 single point with band energies (8 atoms, 64 k-points, bands at 1 k-point, spin-polarised): 40 s on 16 vCPUs (AMD EPYC).", "PBEsol+U single point (8 atoms, 16 k-points, spin-polarised): 7 s on 4 vCPUs (AMD EPYC).", "HSE06 single point (8 atoms, 64 k-points, spin-polarised): 49 s on 16 vCPUs (AMD EPYC).", "Together these used 24 vCPU-minutes."]}}